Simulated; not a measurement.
{"formula": "La3YO6", "space_group": "Ia-3", "property": "Seebeck coefficient against doping and temperature", "of": {"carriers": "electrons"}, "method": {"name": "Boltzmann equation at a constant relaxation time, on r²SCAN's bands with spin–orbit coupling", "program": "The DFT code and BoltzTraP2 26.3.1"}, "notes": ["BoltzTraP2 interpolated the bands from 33 k-points that symmetry leaves distinct, and misses further points near the edges by about 2 meV.", "Each mass is that of one parabolic band with as many electrons and the same conductivity or Seebeck coefficient.", "While one sign of carrier conducts, the coefficient depends on how the relaxation time changes with energy, and not on its length. The second set of values has scattering in proportion to the density of states, which in doped crystals missed measurements by more, nearly always falling short, and sometimes had the wrong sign.", "The highest power factor is sought among the dopings of 10¹⁷ to 10²¹ per cm³ that give the coefficient the carriers' own sign, and leave the Fermi level within 0.5 eV of the gap.", "Doping only moves the Fermi level in the static crystal's bands, which is crude at 10²¹ per cm³. Phonon drag and polarons are left out, and whether the crystal can be so doped or so heated isn't calculated.", "The remaining notes are on the crystal's structure and ground state.", "The gap in r²SCAN is typically 20 to 30% too narrow, by our tests."], "caution": "Some of these results are doubtful; see the notes after them.", "values": {"net_doping_per_cm3": [1e+18, 1e+19, 1e+20, 1e+21], "seebeck_coefficient_microvolt_per_K": {"300 K": [-440, -247, -87, -25], "600 K": [-531, -334, -154, -41], "900 K": [-586, -389, -201, -54]}, "seebeck_coefficient_with_scattering_by_density_of_states_microvolt_per_K": {"300 K": [-388, -199, -53, -10], "600 K": [-476, -280, -104, -8], "900 K": [-527, -330, -144, -9]}, "conductivity_over_relaxation_time_1e18_per_ohm_m_s": {"300 K": [0.041, 0.41, 3.8, 28], "600 K": [0.038, 0.38, 3.6, 26], "900 K": [0.035, 0.35, 3.3, 23]}, "fermi_level_above_the_conduction_band_bottom_eV": {"300 K": [-0.07, 0.0, 0.11, 0.44], "600 K": [-0.19, -0.07, 0.09, 0.42], "900 K": [-0.34, -0.16, 0.05, 0.4]}, "conductivity_mass_in_electron_masses": {"300 K": [0.69, 0.69, 0.73, 1.0], "600 K": [0.74, 0.74, 0.78, 1.1], "900 K": [0.8, 0.81, 0.85, 1.2]}, "seebeck_mass_in_electron_masses": {"300 K": [0.66, 0.66, 0.66, 0.85], "600 K": [0.67, 0.67, 0.68, 0.68], "900 K": [0.68, 0.69, 0.7, 0.61]}, "highest_power_factor_over_relaxation_time_1e10_W_per_m_K2_s": {"300 K": 3.2, "600 K": 8.5, "900 K": 15}, "doping_at_that_power_factor_per_cm3": {"300 K": 4e+19, "600 K": 1e+20, "900 K": 2e+20}, "seebeck_coefficient_at_that_power_factor_microvolt_per_K": {"300 K": -138, "600 K": -141, "900 K": -146}, "gap_of_these_bands_eV": 3.47}, "structure": {"cell": {"a": 11.192}, "sites": [["La", "24d", 0.2815, 0, 0.25], ["Y", "8a", 0, 0, 0], ["O", "48e", 0.0954, 0.1343, 0.6266]], "relaxed_in": "r²SCAN", "starting_structure": "an ordered model of a disordered alloy, made by putting other elements into a structure from the Materials Project or the Crystallography Open Database and relaxing it with the learned potential PET-OMat"}, "ground_state": {"method": "r²SCAN", "program": "dft", "energy_above_hull_meV_per_atom": 23, "magnetic_order": "none"}, "notes_on_the_results": {"notes": ["The bands have a gap of 3.47 eV, against a gap of 3.48 eV without spin–orbit coupling. r²SCAN puts empty f bands too low and filled ones too high, so these results would be unreliable if the narrow f bands of La lay near a band edge, which this calculation doesn't tell.", "Within 0.3 eV of their bottom, the conduction bands have minima at Γ (one valley).", "The remaining notes are on the crystal's structure and ground state.", "Another structure of this formula, one built by analogy in space group R-3, lies 20 meV per atom below the crystal."], "on_the_method": {"known_error": "In our only tests with gaps over 1 eV in r²SCAN, on three oxides and TiCoSb, whose gaps reach 2.2 eV, it fell short of all 14 measured coefficients, typically by a third."}}, "run_times": {"this_property": ["r²SCAN+SOC single point with band energies, 3 runs (40 atoms, 3×3×3 k-mesh): from 28 s (bands at 2 k-points) to 2.4 min (bands at 51 k-points) on 16 vCPUs (AMD EPYC), summing to 3.5 min.", "BoltzTraP2, band interpolation and Boltzmann transport (40 atoms, 41 bands, 33 irreducible k-points): 5 s on 4 vCPUs (AMD EPYC).", "BoltzTraP2, band interpolation and search for valleys (40 atoms, 41 bands, 33 irreducible k-points): 2 s on 4 vCPUs (AMD EPYC).", "Together these used 57 vCPU-minutes."]}}